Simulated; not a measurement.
{"formula": "Ba(SCN)Cl·H2O", "space_group": "Pnma", "property": "Bader charges", "method": {"name": "r²SCAN+rVV10, with Bader's analysis of the density", "program": "our DFT code", "known_error": "In our tests on over 100 crystals, our DFT code's and VASP's mean charges of an element differed by 0.01 e in the median, and by about 0.3 e at most, in perchlorates, where our DFT code's match a calculation with all the electrons."}, "notes": ["A Bader charge is not an oxidation state: in a salt it's usually smaller, and in an alloy it also counts how the atoms share the space.", "Our own script averages the atoms' charges, and gives any maximum of the density on a bond between two like atoms of a non-metal or metalloid to those atoms.", "The remaining notes are on the crystal's structure and ground state.", "The gap in r²SCAN+rVV10 is typically 20 to 30% too narrow, by our tests."], "structure": {"cell": {"a": 5.849, "b": 4.732, "c": 19.899}, "sites": [["Ba", "4c", 0.2392, 0.25, 0.0834], ["C", "4c", 0.1847, 0.25, 0.8528], ["O", "4c", 0.1654, 0.25, 0.2174], ["N", "4c", -0.0083, 0.25, 0.869], ["H", "8d", 0.1122, 0.0882, 0.2431], ["S", "4c", 0.4529, 0.25, 0.8298], ["Cl", "4c", 0.2389, 0.25, 0.4774]], "relaxed_in": "r²SCAN+rVV10", "starting_structure": "a calculated one from the Materials Project"}, "values": {"mean_charges_e": {"Ba": 1.64, "C": 0.56, "O": -1.23, "N": -1.44, "H": 0.6, "S": 0.09, "Cl": -0.81}, "mean_basin_volumes_Å3": {"Ba": 25.4, "C": 11.1, "O": 18.0, "N": 18.3, "H": 2.3, "S": 28.3, "Cl": 31.8}}, "ground_state": {"method": "r²SCAN+rVV10", "program": "our DFT code", "energy_above_hull_meV_per_atom": 105, "magnetic_order": "none"}, "run_times": {"this_property": ["Our DFT code, r²SCAN+rVV10 single point with Bader charges (32 atoms, 64 k-points): 20 s on 16 vCPUs (AMD EPYC)."]}}